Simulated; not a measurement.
{"formula": "CdPtSbO6", "space_group": "P-31c", "property": "Bader charges", "method": {"name": "r²SCAN, with Bader's analysis of the density", "program": "our DFT code", "known_error": "In our tests on over 100 crystals, our DFT code's and VASP's mean charges of an element differed by 0.01 e in the median, and by about 0.3 e at most, in perchlorates, where our DFT code's match a calculation with all the electrons."}, "notes": ["A Bader charge is not an oxidation state: in a salt it's usually smaller, and in an alloy it also counts how the atoms share the space.", "Our own script averages the atoms' charges, and gives any maximum of the density on a bond between two like atoms of a non-metal or metalloid to those atoms.", "Electrons between the atoms, as in an electride, count as an atom's unless the density has a maximum there.", "The values leave out spin–orbit coupling.", "The remaining notes are on the crystal's structure and ground state.", "Without a U, r²SCAN can turn an insulating oxide or halide with moments into a metal.", "r²SCAN can give a metal moments that are too large, or that the real one lacks, and can choose the wrong order."], "caution": "The crystal's structure or ground state is in some doubt; see the notes after the results.", "structure": {"cell": {"a": 5.248, "c": 9.483}, "sites": [["Cd", "2b", 0, 0, 0], ["Pt", "2c", "1/3", "2/3", 0.25], ["Sb", "2d", "2/3", "1/3", 0.25], ["O", "12i", 0.0027, 0.3638, 0.1375]], "relaxed_in": "r²SCAN", "starting_structure": "a calculated one from the Alexandria database"}, "values": {"mean_charges_e": {"Cd": 1.44, "Pt": 1.81, "Sb": 3.0, "O": -1.04}, "mean_basin_volumes_Å3": {"Cd": 14.5, "Pt": 11.9, "Sb": 9.3, "O": 12.9}}, "ground_state": {"method": "r²SCAN", "program": "our DFT code", "energy_above_hull_meV_per_atom": 72, "magnetic_order": "ferromagnetic"}, "notes_on_the_results": {"notes": ["The remaining notes are on the crystal's structure and ground state.", "The Pt ions lie on a symmetry axis and, by a rough count from the net moment, may have their d level partly filled. Uniform strains that split it led to no clearly lower state, but no run started from a Jahn–Teller distortion that alternates from ion to ion. So r²SCAN could have missed a gap that needs such a distortion, or an order of the orbitals or charges.", "Spin–orbit coupling takes the ground state's density of states at the Fermi level from 0.41 to 0.59 per eV per atom. So large a change may come from a sharp peak, and is then unreliable."]}, "run_times": {"this_property": ["Our DFT code, r²SCAN single point with Bader charges (18 atoms, 600 k-points, spin-polarised): 19 s on 16 vCPUs (AMD EPYC)."]}}